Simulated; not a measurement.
{"formula": "BiMg2MnO6", "space_group": "Cmcm", "property": "magnetic ground state among collinear orders", "method": {"name": "r²SCAN+U (U = 1.7 eV on Mn)", "program": "dft", "known_error": "On oxides and halides with a U in our tests, it told rightly whether a magnet has a net moment or is an antiferromagnet in 158 of 184, missed measured ordered moments by 0.3 μB on average, and gave an order to 10 of 11 that really have none. Its competing phases and elements may have used any of our builds. Put on one zero, their energies agreed within 0.13 meV per atom in nine of ten, but about one magnetic run in fifty ended in another state."}, "notes": ["The moments are spins alone, and a site's is that within a sphere whose radius is about 0.4 of its atom's shortest bond.", "A label such as O3 counts that element's sites, in the structure's order.", "The values with spin–orbit coupling rest on a further run, with no atom moved and the spins started along c. All the others leave it out.", "In our tests on oxides, the gap in r²SCAN with a U missed measured ones by 0.5 eV on average, and was about as often too wide as too narrow."], "caution": "Some of these results are doubtful; see the notes after them.", "structure": {"cell": {"a": 7.913, "b": 12.197, "c": 5.409}, "sites": [["Bi", "4c", 0, 0.0941, 0.25], ["Mg", "8g", 0.1942, 0.4104, 0.25], ["Mn", "4c", 0, 0.6965, 0.25], ["O", "8e", 0.1687, 0, 0], ["O", "8f", 0, 0.3839, 0.0082], ["O", "8g", 0.1738, 0.7729, 0.25]], "relaxed_in": "r²SCAN+U (U = 1.7 eV on Mn)", "starting_structure": "a calculated one from the Open Quantum Materials Database"}, "values": {"magnetic_order": "antiferromagnetic", "kind_of_order_is_decided_in_this_method": false, "net_moment_μB_per_formula_unit": 0.0, "site_moments_μB": {"Mn": [1.49, -1.49], "O3": [0.05, -0.05]}, "with_spin_orbit": {"sizes_of_spin_moments_μB": {"Mn": 1.49}}, "without_it_on_the_same_k_points": {"sizes_of_spin_moments_μB": {"Mn": 1.49}}, "list_of_orders": [{"order": "the ground state's order (spins opposed in half of the Mn–Mn pairs at 4.97 Å, all at 5.41 Å, half at 5.50 Å and half at 7.27 Å)", "energy_meV_per_magnetic_atom": -0.4}, {"order": "spins opposed in half of the Mn–Mn pairs at 4.97 Å, all at 5.41 Å, half at 5.50 Å and none at 7.27 Å", "energy_meV_per_magnetic_atom": -0.4}, {"order": "spins opposed in half of the Mn–Mn pairs at 4.97 Å, all at 5.41 Å, half at 5.50 Å and all at 7.27 Å", "energy_meV_per_magnetic_atom": -0.3}, {"order": "parallel spins", "energy_meV_per_magnetic_atom": 0}, {"order": "spins opposed in all of the Mn–Mn pairs at 4.97 Å, none at 5.41 Å, none at 5.50 Å and all at 7.27 Å", "energy_meV_per_magnetic_atom": 1.3}]}, "ground_state": {"method": "r²SCAN+U", "program": "dft", "energy_above_hull_meV_per_atom": 135}, "notes_on_the_results": {"notes": ["By their coarse meshes of k-points, the list's energies can be several meV off.", "The magnetic order is undecided, since the lowest states are too close to rank with confidence. One of them has a net moment of 2.0 μB per formula unit, and the values are for another. Spins are opposed in half of the Mn–Mn pairs at 4.97 Å and in all at 5.41 Å. The spins form alternating (111) layers, 4.2 Å apart.", "This is the lowest state found from ten collinear starts. The list's distances and energies, per Mn, are from rougher runs with fewer k-points, on the structure relaxed from parallel spins. With the full k-points, and relaxed only where that promised a gain, this state lies 0.3 meV per Mn below parallel spins. Relaxing this order promised next to no gain, so its structure is the one to which the parallel start relaxed. The gap depends on the order: in r²SCAN+U and on the same k-points, another state, with a net moment of 2.0 μB per formula unit, has a gap that is 0.44 eV narrower. In the rougher runs, an opposed order at −0.4 meV per Mn has a gap in r²SCAN+U that is 0.52 eV wider than parallel spins'. The list leaves out further states, from +0.6 up.", "The electrons with a U may settle in several states, and this is the lowest that a search found in this cell."]}}